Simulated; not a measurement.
{"formula": "C6H6CeNO8S", "space_group": "P-1", "property": "electronic permittivity and Born charges", "method": {"name": "HSE06 perturbation theory, with the ions held, on the structure from r²SCAN+rVV10, in its magnetic order", "program": "dft", "known_error": "In our tests of HSE06 on 15 magnetic insulators, beside four in which it gave no value or didn't finish, the electronic permittivity was typically 6% from the measured one, and no crystal's mean error was much over 10%, except in two compounds of Eu, whose values were 20 and 51% too high, but no tested crystal was molecular or hydrogen-bonded."}, "notes": ["The indices and the reflectance, at normal incidence, hold well below the gap and above the vibrations, and the polarisability is by Clausius and Mossotti's relation. A single permittivity is a mean over directions, and the single index and the reflectance follow from the mean electronic permittivity. The principal indices are listed lowest first, and the birefringence is their spread.", "Tensors have x along a and y in the plane of a and b, and a Born tensor is that of the atom at its site's listed position, with a row for each direction of the field. An element's sites are numbered in the structure's order.", "The structure's stability wasn't tested in HSE06.", "The remaining notes are on the crystal's structure and ground state.", "r²SCAN leaves the 4f electron of trivalent Ce at the Fermi level, which can make an insulator a metal. A partly filled 4f shell has several states in r²SCAN, and a calculation can end in one that is up to 0.1 eV per atom above the lowest.", "Beside the open 4f shell of trivalent Ce, Eu or Yb, the gap in r²SCAN+rVV10 usually opens at the 4f levels, and was 4 to 8 times too narrow in our tests on five oxides.", "r²SCAN+rVV10 can choose the wrong magnetic order, or give one to a crystal that really has none."], "caution": "Some of these results are doubtful; see the notes after them.", "structure": {"cell": {"a": 6.576, "b": 7.275, "c": 10.302, "alpha": 77.25, "beta": 86.26, "gamma": 92.04}, "sites": [["N", "2i", 0.1999, 0.1264, 0.3545], ["H", "2i", 0.1451, 0.4618, 0.777], ["H", "2i", 0.1842, 0.8448, 0.3499], ["H", "2i", 0.2233, 0.4057, 0.3633], ["H", "2i", 0.2943, 0.3252, 0.6092], ["H", "2i", 0.2693, 0.742, 0.5898], ["H", "2i", 0.3115, 0.6109, 0.8023], ["Ce", "2i", 0.3289, 0.2337, 0.0146], ["C", "2i", 0.2142, 0.9421, 0.4131], ["C", "2i", 0.2356, 0.2637, 0.4216], ["C", "2i", 0.2729, 0.2159, 0.5542], ["C", "2i", 0.2587, 0.8904, 0.5448], ["C", "2i", 0.2837, 0.0269, 0.6188], ["C", "2i", 0.3236, 0.9806, 0.7635], ["O", "2i", 0.039, 0.7367, 0.0066], ["O", "2i", 0.1049, 0.635, 0.2394], ["O", "2i", 0.1428, 0.1729, 0.233], ["O", "2i", 0.2869, 0.4792, 0.7974], ["O", "2i", 0.2639, 0.0956, 0.8294], ["O", "2i", 0.3316, 0.8743, 0.0921], ["O", "2i", 0.3371, 0.5596, 0.0664], ["O", "2i", 0.4195, 0.8342, 0.8071], ["S", "2i", 0.1958, 0.701, 0.1031]], "relaxed_in": "r²SCAN+rVV10", "starting_structure": "a measured one from the Crystallography Open Database"}, "values": {"electronic_permittivity": 2.86, "refractive_index": 1.69, "principal_refractive_indices": [1.568, 1.659, 1.835], "birefringence": 0.267, "reflectance_below_the_gap": 0.066, "electronic_polarisability_Å3_per_formula_unit": 21.9, "electronic_permittivity_tensor": [[2.54, -0.05, 0.24], [-0.05, 2.74, 0.02], [0.24, 0.02, 3.29]], "born_charges_e": [{"site": "N", "mean": 0.84, "tensor": [[0.28, -0.07, 0.51], [0, 0.19, -0.02], [0.88, -0.18, 2.05]]}, {"site": "H1", "mean": 0.59, "tensor": [[0.94, 0.27, 0.05], [0.28, 0.48, 0.03], [-0.08, -0.01, 0.36]]}, {"site": "H2", "mean": 0.26, "tensor": [[0.18, 0.05, -0.01], [0.04, 0.34, 0.17], [0, 0.23, 0.24]]}, {"site": "H3", "mean": 0.28, "tensor": [[0.19, -0.08, 0.03], [-0.1, 0.38, -0.19], [0.06, -0.23, 0.27]]}, {"site": "H4", "mean": 0.19, "tensor": [[0.16, -0.01, -0.01], [0, 0.17, 0.05], [-0.01, 0.05, 0.23]]}, {"site": "H5", "mean": 0.15, "tensor": [[0.17, 0, 0], [0.01, 0.1, -0.04], [0.03, -0.02, 0.17]]}, {"site": "H6", "mean": 0.62, "tensor": [[0.34, 0.15, -0.02], [0.32, 1.13, -0.04], [-0.05, -0.18, 0.4]]}, {"site": "Ce", "mean": 4.58, "tensor": [[4.28, -0.11, 0.4], [-0.07, 4.25, 0.05], [0.12, 0.3, 5.22]]}, {"site": "C1", "mean": -0.1, "tensor": [[0.01, 0.14, -0.03], [0.06, -0.13, 0.17], [-0.12, 0.34, -0.17]]}, {"site": "C2", "mean": -0.07, "tensor": [[-0.06, -0.04, -0.04], [-0.05, 0.01, -0.2], [-0.13, -0.28, -0.15]]}, {"site": "C3", "mean": -0.07, "tensor": [[-0.08, -0.01, -0.01], [0.06, -0.06, 0.26], [0.1, 0.08, -0.07]]}, {"site": "C4", "mean": -0.04, "tensor": [[-0.05, -0.02, 0.01], [-0.11, -0.03, -0.22], [-0.06, -0.05, -0.04]]}, {"site": "C5", "mean": -0.19, "tensor": [[-0.01, 0.06, -0.16], [0.07, 0.01, -0.03], [-0.17, -0.02, -0.57]]}, {"site": "C6", "mean": 2.1, "tensor": [[1.2, -1.02, 0.46], [-1.1, 2.3, 0.27], [0.38, 0.46, 2.81]]}, {"site": "O1", "mean": -1.72, "tensor": [[-2.75, 0.07, -0.93], [0.14, -0.89, 0.07], [-0.74, 0.03, -1.52]]}, {"site": "O2", "mean": -1.57, "tensor": [[-1.39, -0.16, 0.28], [-0.1, -1.21, 0.17], [0.33, 0.15, -2.1]]}, {"site": "O3", "mean": -1.6, "tensor": [[-0.84, 0.02, -0.36], [0.04, -0.57, 0.04], [-0.22, 0.1, -3.38]]}, {"site": "O4", "mean": -1.23, "tensor": [[-1.01, -0.13, -0.2], [-0.27, -1.44, 0.26], [-0.06, 0.28, -1.25]]}, {"site": "O5", "mean": -1.69, "tensor": [[-0.79, 0.3, -0.01], [0.28, -1.98, -1.17], [-0.14, -1.31, -2.29]]}, {"site": "O6", "mean": -1.76, "tensor": [[-1.73, -0.6, 0.19], [-0.57, -2.38, 0.17], [0.25, 0.02, -1.17]]}, {"site": "O7", "mean": -1.84, "tensor": [[-1.89, 0.55, 0.3], [0.51, -2.48, -0.29], [0.42, -0.14, -1.15]]}, {"site": "O8", "mean": -1.67, "tensor": [[-1.45, 0.6, -0.72], [0.61, -1.83, 0.56], [-0.55, 0.38, -1.73]]}, {"site": "S", "mean": 3.93, "tensor": [[4.31, 0.04, 0.26], [-0.04, 3.65, -0.06], [-0.25, -0.02, 3.83]]}]}, "ground_state": {"method": "r²SCAN+rVV10", "program": "dft", "energy_above_hull_meV_per_atom": 206, "magnetic_order": "ferromagnetic", "kind_of_order_is_decided_in_this_method": false}, "notes_on_the_results": {"notes": ["Where the gap without exact exchange is narrow or closed, as it is here, HSE06's electronic permittivity can be far off.", "The remaining notes are on the crystal's structure and ground state.", "The magnetic order is undecided, since the lowest states are too close to rank with confidence."]}, "run_times": {"this_property": ["HSE06 single point (46 atoms, 18 k-points, spin-polarised): 41 min on 16 vCPUs (Intel Xeon).", "HSE06 DFPT permittivity and Born charges with their ground state (46 atoms, 18 k-points, spin-polarised): 1.9 h on 32 vCPUs (Intel Xeon).", "Together these used 71 vCPU-hours."]}}